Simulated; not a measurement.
{"material": "amorphous SiO₂/largely crystalline HfO₂ with an oxide layer of 75% P and 25% In", "family": "dipole layers between amorphous silica and largely crystalline hafnia", "design": {"dopant": "P", "codopant": "In", "share": 25}, "added_cations_1e14_per_cm2": {"In": 1.81, "P": 5.44}, "method": "Learned potentials made this structure. NEP89 quenched the two films, and PET-MAD relaxed them, and then, with every mass set to 25 u, melted the middle of the stack at 5000 K, held it at 3200 K for 4.5 ps, cooled it to 1400 K in 9 ps and then to 100 K, and relaxed it. r²SCAN at 500 eV (PAW, Γ point, dipole correction) then relaxed it for up to 12 steps, towards 0.12 eV/Å. Atoms tagged 0 stayed where the potentials put them, and those tagged 2 moved as one body. The undoped stacks' and crystalline oxides' values were calculated beforehand in the DFT code, with the same PAW files. A threshold shift is the vacuum step of a blank, which is the same stack with a layer of HfO₂, less this stack's. In trials with P alone, no chain of bonds joined the silica to the hafnia in 3 of 16 cells. The shift of such a cell is that of two separate faces with the oxide between them, and not of a bonded gate stack.", "check_against_measurements": "This method missed its check: for six elements, differences between mean shifts were 0.32 V off, where 0.25 was allowed and predicting no change gives 0.44. That supports a large change's direction, and not its size. The other quantities are unchecked. No measured shift was compared for In. No measured shift was compared for P.", "limits": "There is no silicon channel, gate metal or fixed charge, and the layer was put at the interface by hand. The potentials have no explicit long-range electrostatics. PET-MAD's energies favour large dipoles more than r²SCAN's do, so it probably exaggerates differences between layers. The slab's free faces can set its gap. The melt's height is fixed by an assumed volume for each oxide, which the added thickness mostly repeats.", "note": "This is one small glass. Its step scatters from glass to glass by 0.6 to 1.2 V, depending on the layer, so only the mean of many is a prediction. A state's shares are as the DFT code divides it among the atoms, and another division would give other shares.", "zero_of_the_shifts": "The blank only adds HfO₂ to HfO₂, which should shift nothing, yet its vacuum step lies 0.26 ± 0.05 V from that of the stack with no layer, for an unknown cause. So the zero of these shifts is unsure by about that much, and those from the blank were mostly more negative than the measured ones.", "threshold_shift_of_all_cells_V": {"mean": -0.354, "standard_error": 0.098, "cells": 124, "mean_from_the_stack_with_no_layer": -0.081}, "r2SCAN": {"vacuum_step_hafnia_less_silica_eV": -0.239, "slab_gap_eV": 2.717, "highest_filled_state_shares": {"O": 0.96, "Si": 0.0, "Hf": 0.04, "P": 0.0, "In": 0.0}, "lowest_empty_state_shares": {"O": 0.51, "Si": 0.05, "Hf": 0.0, "P": 0.02, "In": 0.43}, "threshold_shift_V": -1.442, "largest_force_left_eV_per_angstrom": 0.09, "dopants": {"In": {"effective_coordination_number": 4.4, "oxygen_bond_angstrom": 2.079, "share_of_its_oxygens_on_Si": 0.33, "share_of_its_oxygens_on_Hf": 0.33}, "P": {"effective_coordination_number": 3.91, "oxygen_bond_angstrom": 1.53, "share_of_its_oxygens_on_Si": 0.17, "share_of_its_oxygens_on_Hf": 0.61}}, "Si_O_Si_bridges": 43, "oxygens_on_one_Si": 10, "O_O_bonds": 0}, "structure_from_the_learned_potentials": {"cell_angstrom": [10.5, 10.5, 30.0], "elements": "O O Si O O Si O Si Si O O O Si O O O O O O O O O O Si O O O O O Si Si O Si Si O O O O Si O O O O Si Si O Si Si Si O O Si Si O Si O O O Si O O O Si O Si O O Si O O O Si O O Hf O O O Hf O Hf O O O O O O Hf O O Hf O O O O O Hf O Hf O Hf O Hf O Hf Hf O Hf Hf Hf O Hf O O Hf O O Hf O Hf O Hf O O O O O O O O Hf Hf O Hf O O O O Hf O Hf O O O O O O P O O O P O O In O P O In O O P P P O O O O O O", "tags": "10111001000001111011110001100110010111100010001010000010110100100001101012122121121112211211112112221122221222212121212211221221111211122221121211111111111111111111111111", "positions_angstrom": [[6.708, 6.804, 11.061], [4.267, 9.809, 8.712], [2.234, 2.748, 10.422], [10.382, 0.431, 14.884], [1.179, 10.444, 17.051], [1.011, 0.326, 6.665], [6.202, 9.382, 6.791], [7.57, 0.059, 12.157], [4.406, 6.244, 7.133], [1.91, 1.123, 5.563], [3.037, 5.492, 7.524], [6.726, 3.792, 5.104], [10.164, 8.204, 6.552], [1.101, 6.717, 10.034], [6.778, 3.159, 16.256], [0.924, 9.866, 12.626], [8.468, 3.542, 11.463], [7.624, 4.59, 7.522], [2.234, 9.552, 10.388], [6.779, 10.115, 13.504], [0.784, 2.789, 11.208], [2.881, 1.425, 9.779], [8.337, 10.475, 7.782], [10.288, 6.881, 9.093], [7.386, 8.302, 8.83], [2.076, 3.906, 9.291], [7.77, 9.242, 11.22], [5.408, 3.419, 7.385], [9.9, 5.67, 8.087], [2.345, 9.414, 11.98], [6.237, 9.567, 15.004], [10.489, 1.35, 7.37], [3.357, 1.663, 6.09], [1.421, 6.705, 11.627], [8.288, 2.269, 6.45], [3.025, 3.175, 11.812], [2.501, 7.793, 12.144], [2.6, 4.8, 15.597], [7.647, 7.896, 10.345], [9.252, 4.658, 5.6], [2.946, 2.609, 7.371], [0.332, 9.541, 5.939], [4.428, 1.512, 14.825], [2.288, 4.052, 7.699], [7.985, 3.82, 6.132], [8.599, 2.178, 9.086], [7.693, 2.613, 10.385], [4.647, 9.438, 7.171], [2.835, 10.429, 9.191], [0.233, 6.815, 5.917], [1.908, 10.267, 7.889], [6.268, 4.406, 8.375], [8.918, 1.454, 7.688], [4.84, 5.424, 5.768], [1.535, 3.639, 12.456], [10.433, 8.205, 8.166], [3.499, 10.347, 12.631], [6.525, 3.659, 9.794], [7.622, 9.087, 7.445], [9.059, 6.996, 10.198], [4.16, 0.255, 6.318], [5.475, 5.844, 8.342], [10.109, 10.161, 13.461], [4.175, 7.852, 6.924], [10.364, 5.351, 6.555], [8.543, 8.26, 6.392], [1.026, 4.237, 6.698], [3.811, 0.18, 14.218], [9.386, 8.726, 13.886], [4.233, 2.712, 5.174], [7.083, 1.306, 11.196], [5.255, 3.833, 5.789], [7.842, 4.193, 20.676], [6.705, 0.768, 24.836], [6.525, 2.559, 20.654], [6.708, 4.267, 24.846], [1.454, 0.766, 24.837], [8.036, 1.268, 20.768], [2.75, 9.508, 24.468], [5.852, 1.886, 18.789], [7.063, 6.216, 20.768], [9.475, 2.515, 23.077], [5.291, 0.957, 21.265], [4.384, 7.881, 17.611], [1.628, 5.256, 12.19], [9.147, 7.767, 24.889], [6.753, 6.014, 22.884], [2.619, 9.013, 17.94], [0.87, 3.364, 13.836], [6.75, 9.517, 22.879], [4.123, 6.984, 19.605], [1.075, 3.703, 18.125], [4.933, 5.315, 16.198], [5.085, 4.013, 21.268], [6.754, 2.524, 22.882], [2.997, 2.328, 19.87], [5.389, 1.787, 16.672], [1.502, 6.012, 22.884], [2.752, 2.511, 24.47], [6.706, 7.769, 24.838], [7.944, 9.718, 20.857], [0.798, 3.984, 20.901], [8.001, 9.514, 24.463], [4.222, 9.51, 23.077], [0.088, 0.765, 23.363], [8.002, 2.513, 24.467], [6.689, 8.119, 15.558], [8.002, 6.014, 24.469], [2.751, 6.009, 24.472], [0.087, 7.764, 23.363], [3.895, 7.761, 24.894], [2.847, 3.606, 21.268], [3.9, 4.26, 24.896], [3.747, 0.49, 17.762], [5.336, 7.762, 23.366], [5.358, 7.302, 21.208], [4.224, 6.012, 23.084], [9.589, 3.617, 19.724], [1.454, 7.761, 24.839], [0.091, 4.265, 23.367], [2.919, 5.444, 20.428], [4.947, 0.104, 19.517], [9.146, 0.762, 24.888], [9.473, 9.516, 23.071], [6.596, 9.574, 19.491], [3.894, 0.756, 24.89], [1.504, 2.521, 22.883], [3.785, 9.008, 19.763], [1.941, 7.476, 19.012], [9.835, 5.513, 19.426], [6.031, 6.819, 16.924], [5.341, 4.264, 23.371], [6.461, 0.205, 16.131], [1.288, 5.553, 19.066], [1.413, 2.065, 16.088], [4.227, 2.514, 23.083], [1.5, 9.512, 22.88], [9.15, 4.263, 24.89], [5.336, 0.762, 23.364], [6.043, 6.327, 18.964], [2.006, 1.869, 18.207], [1.457, 4.264, 24.845], [1.643, 10.438, 19.396], [9.474, 6.014, 23.08], [3.794, 3.186, 17.114], [2.279, 0.016, 14.831], [7.596, 5.473, 16.82], [3.615, 4.695, 16.708], [1.788, 8.002, 16.311], [9.747, 8.185, 16.678], [0.229, 6.777, 14.758], [0.242, 0.34, 19.92], [0.006, 7.226, 12.323], [4.626, 9.396, 14.749], [7.986, 5.415, 11.744], [0.519, 5.966, 17.02], [8.003, 3.999, 16.693], [8.482, 3.416, 18.034], [0.649, 4.109, 15.766], [3.241, 5.449, 17.988], [8.235, 7.704, 21.013], [1.181, 0.618, 15.695], [9.751, 7.244, 13.658], [0.402, 7.35, 16.354], [9.11, 3.85, 15.65], [8.556, 6.336, 13.532], [0.009, 1.635, 19.051], [9.057, 0.517, 12.641], [0.286, 0.829, 21.333], [9.697, 9.749, 19.752]]}, "structure_after_r2SCAN": {"cell_angstrom": [10.5, 10.5, 30.0], "elements": "O O Si O O Si O Si Si O O O Si O O O O O O O O O O Si O O O O O Si Si O Si Si O O O O Si O O O O Si Si O Si Si Si O O Si Si O Si O O O Si O O O Si O Si O O Si O O O Si O O Hf O O O Hf O Hf O O O O O O Hf O O Hf O O O O O Hf O Hf O Hf O Hf O Hf Hf O Hf Hf Hf O Hf O O Hf O O Hf O Hf O Hf O O O O O O O O Hf Hf O Hf O O O O Hf O Hf O O O O O O P O O O P O O In O P O In O O P P P O O O O O O", "tags": "10111001000001111011110001100110010111100010001010000010110100100001101012122121121112211211112112221122221222212121212211221221111211122221121211111111111111111111111111", "positions_angstrom": [[6.735, 6.938, 11.134], [4.267, 9.809, 8.712], [2.299, 2.737, 10.393], [10.586, 0.372, 14.907], [1.467, 10.31, 16.99], [1.011, 0.326, 6.665], [6.202, 9.382, 6.791], [7.715, 0.085, 12.135], [4.406, 6.244, 7.133], [1.91, 1.123, 5.563], [3.037, 5.492, 7.524], [6.726, 3.792, 5.104], [10.164, 8.204, 6.552], [1.103, 6.687, 10.017], [7.094, 3.011, 16.128], [1.014, 9.823, 12.619], [8.524, 3.654, 11.398], [7.624, 4.59, 7.522], [2.238, 9.528, 10.37], [6.878, 10.046, 13.404], [0.886, 2.704, 11.225], [2.939, 1.416, 9.75], [8.337, 10.475, 7.782], [10.288, 6.881, 9.093], [7.386, 8.302, 8.83], [2.056, 3.894, 9.277], [7.975, 9.327, 11.132], [5.408, 3.419, 7.385], [9.9, 5.67, 8.087], [2.415, 9.346, 11.957], [6.41, 9.44, 14.902], [10.489, 1.35, 7.37], [3.357, 1.663, 6.09], [1.423, 6.662, 11.613], [8.288, 2.269, 6.45], [3.132, 3.244, 11.716], [2.545, 7.721, 12.099], [2.893, 4.718, 15.473], [7.705, 7.952, 10.35], [9.252, 4.658, 5.6], [2.946, 2.609, 7.371], [0.332, 9.541, 5.939], [4.658, 1.392, 14.695], [2.288, 4.052, 7.699], [7.985, 3.82, 6.132], [8.599, 2.178, 9.086], [7.737, 2.662, 10.391], [4.647, 9.438, 7.171], [2.839, 10.415, 9.192], [0.233, 6.815, 5.917], [1.908, 10.267, 7.889], [6.268, 4.406, 8.375], [8.918, 1.454, 7.688], [4.84, 5.424, 5.768], [1.648, 3.594, 12.438], [10.433, 8.205, 8.166], [3.633, 10.234, 12.545], [6.528, 3.661, 9.788], [7.622, 9.087, 7.445], [9.059, 6.986, 10.179], [4.16, 0.255, 6.318], [5.475, 5.844, 8.342], [10.227, 10.144, 13.489], [4.175, 7.852, 6.924], [10.364, 5.351, 6.555], [8.543, 8.26, 6.392], [1.026, 4.237, 6.698], [4.002, 0.064, 14.125], [9.488, 8.718, 13.916], [4.233, 2.712, 5.174], [7.193, 1.357, 11.23], [5.255, 3.833, 5.789], [8.206, 4.122, 20.551], [7.126, 0.705, 24.677], [6.899, 2.496, 20.473], [7.129, 4.205, 24.686], [1.874, 0.703, 24.677], [8.444, 1.238, 20.545], [3.17, 9.446, 24.308], [6.186, 1.784, 18.62], [7.492, 6.158, 20.615], [9.896, 2.453, 22.918], [5.708, 0.868, 21.107], [4.7, 7.748, 17.456], [1.57, 5.211, 12.187], [9.567, 7.705, 24.729], [7.174, 5.952, 22.725], [2.953, 8.881, 17.816], [1.127, 3.221, 13.847], [7.17, 9.455, 22.72], [4.508, 6.885, 19.492], [1.403, 3.613, 18.01], [5.245, 5.211, 16.043], [5.464, 3.928, 21.103], [7.175, 2.462, 22.723], [3.395, 2.258, 19.738], [5.663, 1.678, 16.55], [1.922, 5.949, 22.725], [3.172, 2.449, 24.311], [7.126, 7.706, 24.678], [8.319, 9.67, 20.708], [1.189, 3.908, 20.744], [8.422, 9.452, 24.303], [4.642, 9.448, 22.918], [0.508, 0.703, 23.203], [8.423, 2.451, 24.307], [6.925, 7.995, 15.383], [8.423, 5.952, 24.31], [3.171, 5.947, 24.312], [0.507, 7.702, 23.204], [4.316, 7.699, 24.735], [3.26, 3.521, 21.147], [4.32, 4.198, 24.737], [4.076, 0.397, 17.627], [5.756, 7.7, 23.207], [5.775, 7.231, 21.054], [4.645, 5.95, 22.924], [9.942, 3.498, 19.611], [1.874, 7.699, 24.68], [0.511, 4.202, 23.208], [3.309, 5.353, 20.306], [5.316, 0.012, 19.378], [9.567, 0.7, 24.728], [9.894, 9.453, 22.912], [6.97, 9.501, 19.346], [4.315, 0.694, 24.73], [1.925, 2.459, 22.724], [4.169, 8.904, 19.6], [2.294, 7.377, 18.921], [10.173, 5.403, 19.332], [6.354, 6.694, 16.793], [5.762, 4.202, 23.211], [6.679, 0.056, 16.034], [1.638, 5.452, 18.994], [1.733, 1.945, 16.027], [4.647, 2.452, 22.924], [1.921, 9.45, 22.721], [9.57, 4.2, 24.731], [5.756, 0.7, 23.205], [6.413, 6.245, 18.821], [2.384, 1.769, 18.11], [1.878, 4.202, 24.685], [2.037, 10.352, 19.303], [9.895, 5.952, 22.921], [4.109, 3.1, 16.967], [2.476, -0.099, 14.737], [7.891, 5.334, 16.656], [3.924, 4.61, 16.567], [2.017, 7.901, 16.203], [9.991, 8.07, 16.703], [0.358, 6.735, 14.698], [0.623, 0.256, 19.786], [0.022, 7.23, 12.292], [4.794, 9.268, 14.669], [7.946, 5.483, 11.797], [0.8, 5.863, 16.938], [8.308, 3.86, 16.576], [8.774, 3.324, 17.943], [0.957, 3.994, 15.767], [3.567, 5.351, 17.856], [8.635, 7.662, 20.864], [1.429, 0.509, 15.656], [9.83, 7.232, 13.666], [0.636, 7.254, 16.305], [9.428, 3.701, 15.557], [8.616, 6.345, 13.566], [0.388, 1.533, 18.894], [9.175, 0.532, 12.698], [0.657, 0.787, 21.181], [10.09, 9.66, 19.624]]}, "run_times": ["melt and quench of 2 cells with the learned potential PET-MAD, 64 runs (170 atoms): 2,141 to 4,055 s each on 4 vCPUs (AMD EPYC, Intel Xeon).", "r²SCAN relaxation, 128 runs (170 atoms): 120 to 1,456 s each on 16 vCPUs (AMD EPYC, Intel Xeon).", "HSE06 single point, 4 runs (170 atoms): 403 to 1,291 s each on 16 vCPUs (AMD EPYC, Intel Xeon)."]}